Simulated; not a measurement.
{"formula": "Li2MgSnS4", "space_group": "I-4", "property": "refractive index and optical absorption", "method": {"name": "r²SCAN by independent particles, moved to HSE06's gap, without excitons, local fields, phonons or spin–orbit coupling", "program": "dft", "known_error": "In our tests on 54 crystals with direct gaps over 1.2 eV, it missed the refractive index measured below the gap by 3% on average, while Abbe numbers were about a quarter too high, and absorption near the edge was often only half the measured."}, "notes": ["The onsets share the error of HSE06's gap. In our tests on 150 semiconductors to which it gave 1 to 4 eV, HSE06 missed the measured gap by 0.3 eV on average, and was up to about 1 eV too narrow in ionic ones.", "The remaining notes are on the crystal's structure and ground state.", "The gap in r²SCAN is typically 20 to 30% too narrow, by our tests."], "structure": {"cell": {"a": 5.679, "c": 11.053}, "sites": [["Li", "2a", 0, 0, 0], ["Li", "2c", 0, 0.5, 0.25], ["Mg", "2b", 0, 0, 0.5], ["Sn", "2d", 0, 0.5, 0.75], ["S", "8g", 0.2439, 0.2535, 0.8751]], "relaxed_in": "r²SCAN", "starting_structure": "a calculated one, made by putting other elements into a structure from the Materials Project or the Crystallography Open Database and relaxing it with the learned potential PET-OMat"}, "values": {"refractive_index_at_long_wavelengths": 2.08, "electronic_permittivity": 4.34, "refractive_index_at_589_nm": 2.17, "refractive_index_at_589_nm_by_polarisation": {"across c": 2.16, "along c": 2.18}, "birefringence_at_long_wavelengths": 0.012, "birefringence_at_589_nm": 0.017, "abbe_number": 17, "onset_of_direct_absorption_at_1_per_μm_eV": 3.66, "onset_above_band_gap_eV": 0.04, "onset_of_direct_absorption_at_10_per_μm_eV": 4.04, "direct_absorption_at_589_nm_per_μm": 0, "efficiency_of_an_ideal_solar_cell_0.5_μm_thick_by_direct_absorption_percent": 0.7}, "ground_state": {"method": "r²SCAN", "program": "dft", "energy_above_hull_meV_per_atom": 0, "magnetic_order": "none"}, "notes_on_the_results": {"notes": ["Every transition is moved up by 0.61 eV, which makes the least direct gap 3.62 eV, as in HSE06. That is also its band gap.", "The transition across r²SCAN's least direct gap, at Γ, is allowed: its Kane energy 2|p|²/m is 2.11 eV, as a mean over polarisations (0.00 across c and 6.3 along c). Another strong transition lies only 0.05 eV higher, and isn't counted.", "The polarisations' onsets lie close together: their spread, from where one reaches 1 per μm to where all do, is 0.05 eV.", "Up to 11 eV, the mean ε₂, smoothed by 0.1 eV, has peaks of 3.1 at 4.4 eV, 8.3 at 6.7 eV and 6.7 at 9.1 eV."]}, "run_times": {"this_property": ["HSE06 single point with band energies (8 atoms, 32 k-points, bands at 3 k-points): 6 s on 16 vCPUs (Intel Xeon 6975P-C).", "r²SCAN single point with independent-particle optics (8 atoms, 5×5×5 k-mesh, 61 bands, k·p interpolation between the k-points): 39 s on 4 vCPUs (Intel Xeon).", "r²SCAN single point with independent-particle optics (8 atoms, 5×5×5 k-mesh, 1 k-point for the optics, 16 empty bands): 16 s on 4 vCPUs (Intel Xeon).", "Together these used 5.3 vCPU-minutes."]}}